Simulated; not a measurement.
{"formula": "Sr2CuTe2F2", "space_group": "P-4m2", "property": "orbital make-up of the electronic states", "method": {"name": "r²SCAN, with Löwdin's projections of the states", "program": "our DFT code", "known_error": "In our tests on 61 crystals, our DFT code and VASP agreed within 0.05 eV on a centre and 1 point on a share nine times in ten, but another choice of orbitals often changes a share by 10 to 60% of itself, and typically moves a centre by 0.1 eV, or by 0.3 for an early metal's d and 0.7 for a metal's p."}, "notes": ["Our DFT code projects the states on free atoms' orbitals, made orthogonal by Löwdin's method, and our own script averages over energy, so counts and shares are approximate.", "A shell's centre is the mean energy of the middle 80% of its filled states, over all its element's atoms, and its marks are the means around their 10% and 90% points. Its count includes its share of the bonds, so a formally empty shell has one too.", "What a shell has below the lowest energy that is counted, as in the 2s bands of N, O and F, is left out, so its count can be short.", "Energies are from the Fermi level, and states are counted down to −12 eV, or −17 for Te 5s. A shell may have gaps between its marks, so its centre is a mean and needn't be a level. Weight in a distant band can pull a mark far out, and the centre too.", "Densities of states are of both spins, and are converged to about 5%, except beside narrow peaks and in dips. Those at the Fermi level are averaged over about 0.1 eV, so beside a steep edge they take in its tail.", "The rest of the states lies in shells that aren't named, such as most elements' outer s, or in no orbital, as between the atoms. Most metals' empty p shells aren't projected on, so their neighbours' counts and shares take in part of that weight.", "The empty d shell of Sr is projected on for the shares, and not for the counts.", "The d shell of Sr is wide enough to take in part of the neighbours' states, so its weight at the Fermi level can be too high.", "These states are calculated without spin–orbit coupling, which would split Te 5p."], "values": {"filled_shells": {"Cu 3d": {"electrons_per_atom": 9.7, "centre_eV": -2.34, "lower_mark_eV": -3.2, "upper_mark_eV": -0.9}, "Te 5s": {"electrons_per_atom": 1.8, "centre_eV": -10.6, "lower_mark_eV": -11.1, "upper_mark_eV": -9.0}, "Te 5p": {"electrons_per_atom": 5.0, "centre_eV": -2.01, "lower_mark_eV": -3.8, "upper_mark_eV": -0.4}, "F 2p": {"electrons_per_atom": 5.8, "centre_eV": -5.77, "lower_mark_eV": -6.2, "upper_mark_eV": -5.2}}, "states_at_the_fermi_level_per_eV_per_atom": 0.36, "mean_states_per_eV_per_atom_in_ranges_from_the_fermi_level": {"−1.5 to 0 eV": 0.63, "−0.3 to 0 eV": 0.56, "0 to 0.3 eV": 0.3, "0 to 1.5 eV": 0.095}, "shares_at_the_fermi_level_percent": {"Te 5p": 66, "Cu 3d": 20, "Sr 4d": 8, "Te 5s": 2, "F 2p": 1, "the rest": 3}, "states_at_the_fermi_level_per_eV_per_atom_of_its_element": {"Sr 4d": 0.098, "Cu 3d": 0.5, "Te 5s": 0.019, "Te 5p": 0.83, "F 2p": 0.013}}, "structure": {"cell": {"a": 4.166, "c": 9.352}, "sites": [["Sr", "2g", 0, 0.5, 0.3537], ["Cu", "1a", 0, 0, 0], ["Te", "2g", 0, 0.5, 0.8392], ["F", "1c", 0.5, 0.5, 0.5], ["F", "1d", 0, 0, 0.5]], "relaxed_in": "r²SCAN", "starting_structure": "a calculated one from the Open Quantum Materials Database"}, "ground_state": {"method": "r²SCAN", "program": "our DFT code", "energy_above_hull_meV_per_atom": 55, "magnetic_order": "none"}, "notes_on_the_results": {"notes": ["Within 1.5 eV of the Fermi level the density of states, per eV and atom and averaged over about 0.1 eV, is highest (0.86) at −0.85 eV. It stays above half of that from −1.53 to −0.08 eV, which reaches beyond those 1.5 eV. Within 1.5 eV of the Fermi level it is lowest (0.000) at the upper end of that range."]}, "run_times": {"this_property": ["Our DFT code, r²SCAN single point with density of states, 2 runs (7 atoms, 324 k-points, 1,792-point k-mesh for the density of states): 64 to 66 s each on 4 vCPUs (AMD EPYC).", "Of these, the runs added for the analysis of the shells (methods run: r²SCAN) used 4.4 vCPU-minutes.", "Of these, the runs added for the analysis of the Fermi level (methods run: r²SCAN) used 4.3 vCPU-minutes.", "A calculation may also rest on runs that weren't added for it."]}}